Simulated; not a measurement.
{"material": "amorphous SiO₂/largely crystalline HfO₂ with an oxide layer of 75% B and 25% Pm", "family": "dipole layers between amorphous silica and largely crystalline hafnia", "design": {"dopant": "B", "codopant": "Pm", "share": 25}, "added_cations_1e14_per_cm2": {"B": 5.44, "Pm": 1.81}, "method": "Learned potentials made this structure. NEP89 quenched the two films, and PET-MAD relaxed them, and then, with every mass set to 25 u, melted the middle of the stack at 5000 K, held it at 3200 K for 4.5 ps, cooled it to 1400 K in 9 ps and then to 100 K, and relaxed it. r²SCAN in our DFT code at 500 eV (PAW, Γ point, dipole correction) then relaxed it for up to 12 steps, towards 0.12 eV/Å. Atoms tagged 0 stayed where the potentials put them, and those tagged 2 moved as one body. The undoped stacks' and crystalline oxides' values were calculated beforehand in our DFT code, with the same PAW files. A threshold shift is the vacuum step of a blank, which is the same stack with a layer of HfO₂, less this stack's. The learned potential is poor for open 4f shells, so it melted La in place of Pm, and only the DFT relaxation tells the two apart. There Pm is trivalent, with its 4f electrons held in the core, so their levels are left out of the gap.", "check_against_measurements": "This method missed its check: for six elements, differences between mean shifts were 0.32 V off, where 0.25 was allowed and predicting no change gives 0.44. That supports a large change's direction, and not its size. The other quantities are unchecked. No measured shift was compared for B. No measured shift was compared for Pm.", "limits": "There is no silicon channel, gate metal or fixed charge, and the layer was put at the interface by hand. The potentials have no explicit long-range electrostatics. PET-MAD's energies favour large dipoles more than r²SCAN's do, so it probably exaggerates differences between layers. The slab's free faces can set its gap. The melt's height is fixed by an assumed volume for each oxide, which the added thickness mostly repeats.", "note": "This is one small glass. Its step scatters from glass to glass by 0.6 to 1.2 V, depending on the layer, so only the mean of many is a prediction. A state's shares are as our DFT code divides it among the atoms, and another division would give other shares.", "caution": "Some of these results are doubtful; see the notes after them.", "zero_of_the_shifts": "The blank only adds HfO₂ to HfO₂, which should shift nothing, yet its vacuum step lies 0.26 ± 0.05 V from that of the stack with no layer, for an unknown cause. So the zero of these shifts is unsure by about that much, and those from the blank were mostly more negative than the measured ones.", "threshold_shift_of_all_cells_V": {"mean": -0.311, "standard_error": 0.077, "cells": 128, "mean_from_the_stack_with_no_layer": -0.047}, "r2SCAN": {"vacuum_step_hafnia_less_silica_eV": -1.133, "slab_gap_eV": 4.439, "highest_filled_state_shares": {"Si": 0.0, "O": 0.94, "Hf": 0.05, "B": 0.01, "Pm": 0.0}, "lowest_empty_state_shares": {"Si": 0.0, "O": 0.39, "Hf": 0.61, "B": 0.0, "Pm": 0.0}, "threshold_shift_V": -0.888, "largest_force_left_eV_per_angstrom": 0.096, "dopants": {"B": {"effective_coordination_number": 2.96, "oxygen_bond_angstrom": 1.37, "share_of_its_oxygens_on_Si": 0.41, "share_of_its_oxygens_on_Hf": 0.53}, "Pm": {"effective_coordination_number": 4.92, "oxygen_bond_angstrom": 2.341, "share_of_its_oxygens_on_Si": 0.67, "share_of_its_oxygens_on_Hf": 0.44}}, "Si_O_Si_bridges": 41, "oxygens_on_one_Si": 14, "O_O_bonds": 0}, "structure_from_the_learned_potentials": {"cell_angstrom": [10.5, 10.5, 29.0], "elements": "Si O O Si O O Si O O O O O O O O O O O Si Si O Si O O O O Si Si O O Si O O Si Si O Si O Si Si O O O O Si Si O O O O O O O Si Si O O O Si Si Si O O Si O O O Si O O O Si O Hf Hf O Hf O O O Hf O O Hf O O O O O O Hf Hf Hf O O O O Hf O Hf Hf O O Hf Hf O O Hf O Hf Hf O Hf O Hf O Hf O O O O O Hf O O Hf O O O Hf O O O O O O O O O O O Hf O Hf B O B O O B B O O O O O O O Pm O O Pm B B", "tags": "11011001011100100110111101100100010001010000011110010010001101101000101011122212211221222112121122221112122112222112111122112212112121122122111211111111111111111111", "positions_angstrom": [[3.769, 7.997, 10.549], [3.072, 6.923, 9.618], [6.627, 9.704, 5.476], [1.799, 0.386, 11.578], [8.626, 3.676, 16.191], [6.718, 4.893, 7.669], [4.509, 2.993, 8.382], [5.876, 2.946, 9.255], [7.6, 8.615, 7.767], [0.814, 10.481, 15.255], [8.477, 0.398, 16.447], [6.926, 8.856, 10.328], [5.556, 5.339, 5.332], [1.045, 4.351, 5.993], [4.017, 9.481, 9.856], [8.348, 3.036, 8.333], [1.243, 9.675, 5.606], [7.61, 4.656, 10.259], [2.451, 6.277, 12.547], [0.204, 8.68, 6.383], [5.15, 7.189, 10.85], [6.432, 7.881, 11.506], [1.33, 9.725, 10.467], [8.927, 10.183, 14.012], [4.457, 6.346, 7.452], [9.929, 9.009, 18.016], [4.612, 5.788, 14.66], [7.862, 9.688, 6.552], [9.864, 2.401, 6.296], [0.134, 3.551, 10.677], [4.021, 10.445, 8.492], [7.293, 3.114, 5.884], [2.915, 6.08, 5.359], [0.74, 2.351, 9.741], [3.371, 5.82, 8.515], [4.822, 3.277, 6.803], [7.117, 3.914, 8.913], [7.629, 6.793, 11.886], [1.555, 5.878, 6.248], [8.459, 5.941, 10.741], [3.652, 4.265, 8.932], [3.831, 10.454, 5.372], [1.917, 5.953, 7.83], [3.85, 1.557, 8.582], [6.113, 4.17, 6.331], [0.065, 10.172, 13.861], [8.559, 6.913, 9.457], [2.915, 7.771, 11.957], [3.124, 0.081, 12.402], [1.891, 1.73, 6.225], [5.171, 9.845, 7.51], [1.934, 1.745, 10.664], [8.015, 0.734, 7.041], [0.844, 2.901, 6.729], [7.807, 0.43, 14.996], [9.223, 9.119, 5.874], [2.683, 10.059, 7.657], [0.941, 3.118, 8.343], [0.174, 9.893, 9.333], [8.101, 8.466, 9.294], [2.395, 0.167, 6.17], [3.767, 5.662, 13.246], [6.065, 8.568, 12.883], [8.362, 2.306, 6.862], [10.454, 1.012, 9.196], [4.749, 7.971, 5.453], [0.517, 7.113, 5.991], [4.431, 6.442, 5.838], [9.258, 9.398, 9.894], [0.293, 8.938, 7.99], [0.545, 0.612, 12.63], [5.069, 9.499, 5.911], [9.977, 2.708, 14.519], [6.087, 1.964, 19.422], [10.454, 7.36, 16.919], [3.63, 9.168, 21.848], [4.747, 7.42, 22.137], [6.112, 0.417, 23.61], [1.549, 10.244, 17.621], [3.628, 5.673, 21.849], [4.745, 0.419, 22.135], [6.903, 7.485, 18.698], [1.729, 5.197, 11.531], [7.41, 9.162, 23.238], [3.63, 2.171, 21.847], [2.006, 7.593, 18.887], [8.88, 5.666, 21.849], [6.156, 2.163, 21.651], [8.555, 0.413, 23.66], [2.589, 2.342, 17.819], [9.013, 0.51, 18.296], [2.162, 9.167, 23.242], [0.97, 5.836, 19.577], [3.306, 3.92, 23.661], [1.655, 8.387, 16.179], [1.892, 5.961, 16.932], [8.554, 3.911, 23.659], [4.744, 3.921, 22.135], [8.559, 7.414, 23.666], [7.407, 2.162, 23.236], [3.297, 7.492, 17.196], [10.332, 7.478, 20.122], [3.154, 10.312, 16.005], [2.159, 2.169, 23.237], [5.692, 5.71, 19.433], [0.863, 3.919, 23.611], [8.881, 9.162, 21.848], [0.93, 9.291, 19.484], [7.71, 2.034, 14.635], [9.999, 7.414, 22.14], [9.995, 3.914, 22.136], [0.91, 9.158, 21.658], [7.41, 5.663, 23.238], [2.202, 4.254, 19.252], [5.85, 9.104, 19.504], [3.311, 7.421, 23.668], [3.502, 0.526, 18.012], [7.918, 2.42, 18.816], [10.215, 3.973, 19.977], [7.291, 10.466, 19.152], [6.158, 9.16, 21.654], [6.118, 7.414, 23.611], [2.959, 4.269, 17.161], [5.24, 3.821, 19.919], [6.113, 3.917, 23.609], [2.159, 5.669, 23.241], [4.866, 0.367, 19.997], [0.906, 2.163, 21.653], [10.338, 2.214, 18.006], [1.274, 2.328, 19.452], [6.157, 5.664, 21.653], [4.216, 7.289, 15.345], [0.907, 5.663, 21.655], [0.462, 8.667, 13.339], [1.568, 3.545, 15.646], [3.305, 0.42, 23.66], [8.879, 2.162, 21.845], [6.465, 10.067, 14.935], [0.868, 7.414, 23.616], [0.864, 0.419, 23.61], [8.315, 7.057, 16.818], [9.109, 3.87, 18.144], [4.838, 7.391, 20.117], [9.995, 0.413, 22.136], [0.549, 3.108, 15.115], [9.898, 5.646, 11.415], [8.674, 2.84, 15.157], [10.164, 5.668, 18.025], [7.472, 5.317, 18.347], [0.452, 4.778, 11.195], [1.737, 9.894, 16.226], [6.197, 5.885, 14.437], [4.161, 4.569, 15.615], [4.426, 9.054, 18.041], [5.138, 1.707, 17.771], [10.177, 0.408, 19.994], [9.974, 7.229, 14.94], [4.312, 5.804, 17.981], [7.527, 7.618, 14.544], [1.34, 6.507, 13.708], [2.266, 0.53, 19.735], [4.252, 9.593, 14.068], [7.651, 6.655, 17.913], [0.452, 7.482, 13.995]]}, "structure_after_r2SCAN": {"cell_angstrom": [10.5, 10.5, 29.0], "elements": "Si O O Si O O Si O O O O O O O O O O O Si Si O Si O O O O Si Si O O Si O O Si Si O Si O Si Si O O O O Si Si O O O O O O O Si Si O O O Si Si Si O O Si O O O Si O O O Si O Hf Hf O Hf O O O Hf O O Hf O O O O O O Hf Hf Hf O O O O Hf O Hf Hf O O Hf Hf O O Hf O Hf Hf O Hf O Hf O Hf O O O O O Hf O O Hf O O O Hf O O O O O O O O O O O Hf O Hf B O B O O B B O O O O O O O Pm O O Pm B B", "tags": "11011001011100100110111101100100010001010000011110010010001101101000101011122212211221222112121122221112122112222112111122112212112121122122111211111111111111111111", "positions_angstrom": [[3.687, 8.016, 10.54], [3.028, 6.936, 9.593], [6.627, 9.704, 5.476], [1.684, 0.414, 11.578], [8.281, 3.808, 16.031], [6.718, 4.893, 7.669], [4.509, 2.993, 8.382], [5.881, 2.937, 9.24], [7.6, 8.615, 7.767], [0.509, 10.637, 15.145], [8.211, 0.604, 16.316], [6.866, 8.881, 10.33], [5.556, 5.339, 5.332], [1.045, 4.351, 5.993], [3.977, 9.5, 9.862], [8.348, 3.036, 8.333], [1.243, 9.675, 5.606], [7.542, 4.675, 10.271], [2.277, 6.356, 12.536], [0.204, 8.68, 6.383], [5.069, 7.198, 10.827], [6.316, 7.925, 11.498], [1.279, 9.743, 10.456], [8.674, 10.278, 13.888], [4.457, 6.346, 7.452], [9.535, 9.205, 17.908], [4.369, 5.948, 14.686], [7.862, 9.688, 6.552], [9.864, 2.401, 6.296], [0.062, 3.573, 10.651], [4.021, 10.445, 8.492], [7.293, 3.114, 5.884], [2.915, 6.08, 5.359], [0.695, 2.368, 9.739], [3.371, 5.82, 8.515], [4.822, 3.277, 6.803], [7.117, 3.914, 8.913], [7.507, 6.835, 11.922], [1.555, 5.878, 6.248], [8.357, 5.966, 10.792], [3.652, 4.265, 8.932], [3.831, 10.454, 5.372], [1.917, 5.953, 7.83], [3.85, 1.557, 8.582], [6.113, 4.17, 6.331], [-0.181, 10.273, 13.742], [8.505, 6.937, 9.514], [2.792, 7.816, 11.916], [2.95, 0.084, 12.471], [1.891, 1.73, 6.225], [5.171, 9.845, 7.51], [1.883, 1.767, 10.666], [8.015, 0.734, 7.041], [0.844, 2.901, 6.729], [7.562, 0.549, 14.863], [9.223, 9.119, 5.874], [2.683, 10.059, 7.657], [0.941, 3.118, 8.343], [0.134, 9.909, 9.318], [8.051, 8.483, 9.31], [2.395, 0.167, 6.17], [3.574, 5.743, 13.259], [5.868, 8.63, 12.84], [8.362, 2.306, 6.862], [10.422, 1.028, 9.17], [4.749, 7.971, 5.453], [0.517, 7.113, 5.991], [4.431, 6.442, 5.838], [9.208, 9.435, 9.868], [0.293, 8.938, 7.99], [0.346, 0.687, 12.511], [5.069, 9.499, 5.911], [9.684, 2.87, 14.38], [5.657, 2.168, 19.309], [10.08, 7.543, 16.818], [3.175, 9.368, 21.745], [4.292, 7.62, 22.034], [5.657, 0.617, 23.506], [1.197, 10.385, 17.506], [3.173, 5.873, 21.746], [4.29, 0.619, 22.031], [6.511, 7.7, 18.594], [1.609, 5.248, 11.516], [6.956, 9.362, 23.135], [3.175, 2.371, 21.744], [1.544, 7.77, 18.772], [8.425, 5.866, 21.746], [5.701, 2.363, 21.548], [8.1, 0.613, 23.557], [2.165, 2.519, 17.748], [8.586, 0.725, 18.203], [1.707, 9.367, 23.139], [0.512, 6.016, 19.48], [2.851, 4.121, 23.558], [1.272, 8.526, 16.06], [1.51, 6.118, 16.85], [8.1, 4.111, 23.556], [4.289, 4.122, 22.032], [8.104, 7.615, 23.563], [6.952, 2.362, 23.132], [2.901, 7.68, 17.123], [9.882, 7.664, 20.017], [2.842, 10.383, 15.901], [1.704, 2.369, 23.134], [5.307, 5.912, 19.34], [0.408, 4.119, 23.508], [8.426, 9.362, 21.745], [0.507, 9.48, 19.373], [7.437, 2.138, 14.453], [9.544, 7.614, 22.037], [9.54, 4.114, 22.032], [0.455, 9.358, 21.554], [6.955, 5.863, 23.135], [1.767, 4.443, 19.185], [5.444, 9.297, 19.412], [2.856, 7.621, 23.565], [3.097, 0.706, 17.932], [7.483, 2.628, 18.679], [9.757, 4.18, 19.865], [6.854, 10.688, 19.036], [5.703, 9.361, 21.55], [5.663, 7.615, 23.508], [2.591, 4.45, 17.114], [4.82, 4.027, 19.811], [5.658, 4.117, 23.506], [1.704, 5.87, 23.138], [4.431, 0.567, 19.881], [0.451, 2.363, 21.55], [9.923, 2.414, 17.904], [0.84, 2.513, 19.357], [5.702, 5.864, 21.55], [3.873, 7.459, 15.29], [0.452, 5.863, 21.552], [0.219, 8.762, 13.255], [1.249, 3.726, 15.542], [2.85, 0.62, 23.556], [8.424, 2.362, 21.742], [6.256, 10.121, 14.868], [0.413, 7.614, 23.513], [0.409, 0.619, 23.507], [7.922, 7.301, 16.697], [8.682, 4.065, 17.999], [4.437, 7.587, 20.021], [9.54, 0.613, 22.032], [0.245, 3.275, 14.991], [9.773, 5.626, 11.474], [8.373, 2.97, 15.003], [9.743, 5.854, 17.896], [7.067, 5.533, 18.194], [0.346, 4.793, 11.199], [1.408, 10.024, 16.11], [5.952, 6.093, 14.523], [3.884, 4.744, 15.644], [4.023, 9.23, 17.976], [4.712, 1.928, 17.661], [9.745, 0.606, 19.886], [9.668, 7.318, 14.81], [3.897, 6.016, 17.937], [7.316, 7.767, 14.457], [1.126, 6.625, 13.653], [1.832, 0.712, 19.642], [4.086, 9.643, 14.096], [7.243, 6.876, 17.785], [0.2, 7.576, 13.913]]}, "notes_on_the_results": {"known_limit": "Where our DFT code holds a lanthanide's 4f shell in the core, it uses pslibrary's PAW files with an added f projector. That projector was set by agreement with VASP, so a repeat in VASP isn't wholly independent. "}, "run_times": ["melt and quench of 2 cells with the learned potential PET-MAD, 64 runs (164 atoms): 3,337 to 7,454 s each on 4 vCPUs (AMD EPYC).", "r²SCAN relaxation in our DFT code, 128 runs (164 atoms): 127 to 736 s each on 16 vCPUs (AMD EPYC, Intel Xeon).", "HSE06 single point in our DFT code, 4 runs (164 atoms): 388 to 731 s each on 16 vCPUs (AMD EPYC, Intel Xeon)."]}